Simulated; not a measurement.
{"formula": "Na2NdDyS4", "space_group": "P2/m", "property": "band gap", "method": {"name": "HSE06, without phonons or spin–orbit coupling", "program": "our DFT code", "known_error": "In our tests on six semiconductors with 4f electrons in the core, HSE06's gap was narrower than the measured one, mostly an edge of absorption, by 0.35 eV on average and by up to 0.6."}, "notes": ["Real 4f levels can lie within the gap, and absorb light below it.", "Coordinates of k are in the reciprocal axes of the conventional cell.", "The remaining notes are on the crystal's structure and ground state.", "Nd and Dy are calculated as trivalent, with their 4f electrons held in the core, so those moments and levels are left out. Their PAW files are pslibrary's, regenerated with an added f projector that was set by agreement with VASP."], "structure": {"cell": {"a": 7.013, "b": 4.046, "c": 7.034, "beta": 109.41}, "sites": [["Na", "1a", 0, 0, 0], ["Na", "1e", 0.5, 0.5, 0], ["Nd", "1f", 0, 0.5, 0.5], ["Dy", "1g", 0.5, 0, 0.5], ["S", "2m", 0.2528, 0, 0.7336], ["S", "2n", 0.2645, 0.5, 0.2703]], "relaxed_in": "r²SCAN", "starting_structure": "a calculated one from the Alexandria database"}, "values": {"band_gap_eV": 3.09, "gap_type": "indirect, but nearly direct", "valence_top_at": "Γ", "conduction_bottom_at": "zone-boundary point k = (0.5, 0.5, −0.5)", "least_direct_gap_eV": 3.11, "least_direct_gap_at": "Γ"}, "ground_state": {"method": "r²SCAN", "program": "our DFT code", "energy_above_hull_meV_per_atom": 6, "band_gap_eV": 2.56, "magnetic_order_without_4f_moments": "none"}, "run_times": {"this_property": ["Our DFT code, HSE06 single point with band energies (8 atoms, 54 k-points, bands at 6 k-points): 53 s on 16 vCPUs (AMD EPYC)."]}}